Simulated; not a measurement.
{"material": "amorphous SiO₂/largely crystalline HfO₂ with an oxide layer of 75% Rb and 25% Ti", "family": "dipole layers between amorphous silica and largely crystalline hafnia", "design": {"dopant": "Ti", "codopant": "Rb", "share": 75}, "added_cations_1e14_per_cm2": {"Rb": 5.44, "Ti": 1.81}, "method": "Learned potentials made this structure. NEP89 quenched the two films, and PET-MAD relaxed them, and then, with every mass set to 25 u, melted the middle of the stack at 5000 K, held it at 3200 K for 4.5 ps, cooled it to 1400 K in 9 ps and then to 100 K, and relaxed it. r²SCAN at 500 eV (PAW, Γ point, dipole correction) then relaxed it for up to 12 steps, towards 0.12 eV/Å. Atoms tagged 0 stayed where the potentials put them, and those tagged 2 moved as one body. The undoped stacks' and crystalline oxides' values were calculated beforehand in the DFT code, with the same PAW files. A threshold shift is the vacuum step of a blank, which is the same stack with a layer of HfO₂, less this stack's.", "check_against_measurements": "This method missed its check: for six elements, differences between mean shifts were 0.32 V off, where 0.25 was allowed and predicting no change gives 0.44. That supports a large change's direction, and not its size. The other quantities are unchecked. No measured shift was compared for Rb. Measured with Ti alone, in other stacks: about +0.25 V for 1 nm of its oxide (Maeng et al., Applied Physics Letters 96, 082905, 2010).", "limits": "There is no silicon channel, gate metal or fixed charge, and the layer was put at the interface by hand. The potentials have no explicit long-range electrostatics. PET-MAD's energies favour large dipoles more than r²SCAN's do, so it probably exaggerates differences between layers. The slab's free faces can set its gap. The melt's height is fixed by an assumed volume for each oxide, which the added thickness mostly repeats.", "note": "This is one small glass. Its step scatters from glass to glass by 0.6 to 1.2 V, depending on the layer, so only the mean of many is a prediction. A state's shares are as the DFT code divides it among the atoms, and another division would give other shares.", "zero_of_the_shifts": "The blank only adds HfO₂ to HfO₂, which should shift nothing, yet its vacuum step lies 0.26 ± 0.05 V from that of the stack with no layer, for an unknown cause. So the zero of these shifts is unsure by about that much, and those from the blank were mostly more negative than the measured ones.", "threshold_shift_of_all_cells_V": {"mean": -1.564, "standard_error": 0.106, "cells": 126, "mean_from_the_stack_with_no_layer": -1.302}, "r2SCAN": {"vacuum_step_hafnia_less_silica_eV": 0.013, "slab_gap_eV": 3.655, "highest_filled_state_shares": {"O": 0.95, "Si": 0.0, "Hf": 0.04, "Rb": 0.0, "Ti": 0.0}, "lowest_empty_state_shares": {"O": 0.2, "Si": 0.0, "Hf": 0.06, "Rb": 0.01, "Ti": 0.73}, "threshold_shift_V": -0.979, "largest_force_left_eV_per_angstrom": 0.069, "dopants": {"Rb": {"effective_coordination_number": 5.97, "oxygen_bond_angstrom": 2.952, "share_of_its_oxygens_on_Si": 0.62, "share_of_its_oxygens_on_Hf": 0.48}, "Ti": {"effective_coordination_number": 4.21, "oxygen_bond_angstrom": 1.848, "share_of_its_oxygens_on_Si": 0.22, "share_of_its_oxygens_on_Hf": 0.78}}, "Si_O_Si_bridges": 43, "oxygens_on_one_Si": 11, "O_O_bonds": 0}, "HSE06_on_that_structure": {"vacuum_step_hafnia_less_silica_eV": -0.042, "slab_gap_eV": 4.881}, "structure_from_the_learned_potentials": {"cell_angstrom": [10.5, 10.5, 29.0], "elements": "O Si Si Si O O O Si O O O O O O O Si O O Si Si O O Si O O Si O O Si O Si O Si O Si O O O Si O O O O O Si Si O O O Si O O O O Si O O Si O O O O O Si O Si O Si Si Si O O O O Hf O O O Hf Hf O Hf O Hf Hf O O Hf O O O O Hf O O O O Hf Hf O O O Hf O O Hf O O O O Hf O Hf Hf O O Hf Hf Hf O O O O O O O O O Hf O O Hf Hf Hf Hf O O O O Hf O O O O O Rb O Rb O O Rb Rb Rb O O Rb O Ti Ti", "tags": "000101011001010100111011011100010111100000010000100101010111101011000101121212111112222212121112122222221121222112121211212212111121221211222111111111111111111", "positions_angstrom": [[7.743, 0.365, 5.518], [9.655, 6.299, 8.137], [7.18, 1.645, 6.393], [8.429, 6.953, 10.998], [1.966, 5.513, 5.72], [2.832, 3.963, 9.7], [10.245, 7.582, 7.352], [2.455, 8.489, 10.109], [2.694, 9.247, 11.522], [6.762, 8.245, 5.323], [7.498, 1.3, 7.971], [3.79, 7.569, 9.941], [8.402, 5.485, 7.486], [4.461, 0.765, 12.095], [0.429, 5.288, 8.058], [1.07, 0.806, 14.471], [3.124, 0.401, 6.744], [3.268, 7.054, 7.482], [0.726, 6.504, 11.717], [2.991, 4.457, 11.244], [6.94, 6.414, 11.232], [9.973, 4.476, 5.766], [5.028, 6.752, 10.88], [5.154, 7.934, 12.044], [5.882, 6.712, 7.311], [4.846, 5.431, 16.71], [8.635, 8.49, 11.516], [7.45, 10.233, 10.04], [1.796, 0.036, 7.614], [5.55, 1.588, 6.194], [4.544, 6.226, 8.069], [1.165, 7.479, 10.463], [3.195, 3.532, 8.161], [8.949, 6.829, 9.462], [9.454, 2.03, 12.407], [8.426, 3.153, 12.719], [4.885, 6.962, 16.115], [1.057, 1.199, 8.509], [6.973, 10.341, 8.52], [4.412, 6.795, 5.184], [4.245, 4.676, 7.686], [9.366, 8.758, 5.332], [4.045, 2.17, 8.269], [4.214, 5.473, 11.64], [7.913, 9.271, 5.912], [8.308, 4.665, 6.089], [7.144, 5.593, 5.285], [2.264, 9.379, 8.66], [10.22, 2.218, 10.915], [2.872, 6.86, 5.904], [5.365, 10.351, 8.162], [5.344, 5.942, 9.478], [7.734, 9.245, 7.561], [2.047, 1.194, 10.873], [6.051, 6.814, 5.699], [10.195, 10.261, 10.215], [7.751, 3.126, 6.063], [8.776, 9.996, 10.989], [10.485, 1.819, 13.728], [2.424, 0.952, 13.532], [0.414, 9.809, 14.381], [1.903, 3.441, 7.149], [9.63, 6.114, 11.738], [0.908, 4.65, 6.626], [1.577, 5.127, 11.647], [3.04, 1.52, 12.101], [0.64, 10.018, 6.643], [0.274, 8.526, 6.152], [4.538, 0.976, 7.311], [0.636, 1.113, 10.1], [1.712, 7.989, 5.514], [8.734, 0.522, 12.243], [5.984, 0.445, 20.128], [2.149, 5.808, 21.995], [9.936, 2.357, 19.716], [10.122, 2.312, 21.788], [8.702, 5.244, 17.903], [2.15, 9.308, 21.998], [1.835, 0.658, 18.126], [4.718, 5.846, 19.75], [3.528, 4.099, 19.895], [7.338, 3.967, 18.6], [0.792, 7.649, 20.066], [3.615, 9.307, 23.395], [6.28, 0.564, 22.293], [7.395, 2.315, 21.996], [4.867, 5.813, 21.811], [6.28, 7.562, 22.294], [0.771, 0.684, 20.002], [4.91, 0.561, 23.768], [3.496, 7.484, 19.18], [7.725, 4.064, 23.812], [4.725, 9.21, 19.592], [8.28, 9.905, 18.064], [5.84, 5.507, 18.072], [7.392, 9.314, 21.998], [1.087, 7.428, 16.163], [3.615, 2.306, 23.395], [8.872, 2.312, 23.376], [10.164, 7.562, 23.743], [7.724, 0.565, 23.811], [10.12, 5.811, 21.788], [3.614, 5.807, 23.393], [4.867, 9.312, 21.812], [5.482, 4.349, 15.778], [9.691, 9.309, 19.672], [2.467, 7.556, 23.811], [3.073, 8.633, 14.462], [2.467, 4.057, 23.811], [4.91, 7.558, 23.768], [1.035, 0.557, 22.276], [6.038, 4.128, 20.192], [9.815, 5.805, 19.6], [1.035, 4.057, 22.273], [0.518, 9.41, 18.153], [2.467, 0.557, 23.816], [4.55, 2.165, 19.637], [8.872, 5.811, 23.376], [2.065, 4.028, 18.526], [6.022, 2.226, 18.291], [10.165, 4.059, 23.744], [0.697, 2.513, 18.104], [10.162, 0.562, 23.744], [4.91, 4.061, 23.769], [5.861, 7.538, 20.188], [4.868, 2.314, 21.812], [3.449, 0.339, 19.561], [3.231, 3.137, 12.186], [1.68, 7.72, 18.166], [8.713, 4.047, 20.095], [2.15, 2.306, 21.997], [4.447, 8.868, 16.165], [1.034, 7.558, 22.273], [8.871, 9.312, 23.376], [4.201, 9.408, 12.877], [7.394, 5.812, 21.996], [5.541, 9.427, 17.782], [8.673, 0.654, 20.177], [7.725, 7.562, 23.81], [6.28, 4.063, 22.294], [10.12, 9.312, 21.788], [0.785, 4.029, 20.168], [8.805, 7.536, 19.567], [2.862, 9.389, 17.309], [0.955, 7.105, 13.207], [10.227, 4.337, 15.594], [3.37, 5.183, 17.373], [7.626, 7.508, 17.084], [8.475, 2.258, 18.202], [3.19, 2.302, 18.08], [6.436, 4.776, 13.392], [8.11, 0.09, 15.019], [7.378, 3.804, 9.854], [5.321, 9.813, 14.664], [1.475, 1.097, 15.993], [4.348, 2.011, 15.543], [0.907, 5.77, 18.255], [1.311, 8.202, 14.592], [7.43, 0.756, 18.81]]}, "structure_after_r2SCAN": {"cell_angstrom": [10.5, 10.5, 29.0], "elements": "O Si Si Si O O O Si O O O O O O O Si O O Si Si O O Si O O Si O O Si O Si O Si O Si O O O Si O O O O O Si Si O O O Si O O O O Si O O Si O O O O O Si O Si O Si Si Si O O O O Hf O O O Hf Hf O Hf O Hf Hf O O Hf O O O O Hf O O O O Hf Hf O O O Hf O O Hf O O O O Hf O Hf Hf O O Hf Hf Hf O O O O O O O O O Hf O O Hf Hf Hf Hf O O O O Hf O O O O O Rb O Rb O O Rb Rb Rb O O Rb O Ti Ti", "tags": "000101011001010100111011011100010111100000010000100101010111101011000101121212111112222212121112122222221121222112121211212212111121221211222111111111111111111", "positions_angstrom": [[7.743, 0.365, 5.518], [9.655, 6.299, 8.137], [7.18, 1.645, 6.393], [8.398, 6.984, 10.963], [1.966, 5.513, 5.72], [2.834, 3.995, 9.677], [10.245, 7.582, 7.352], [2.439, 8.497, 10.074], [2.581, 9.295, 11.462], [6.762, 8.245, 5.323], [7.498, 1.3, 7.971], [3.834, 7.681, 9.892], [8.402, 5.485, 7.486], [4.411, 0.84, 11.879], [0.429, 5.288, 8.058], [0.954, 0.952, 14.206], [3.124, 0.401, 6.744], [3.268, 7.054, 7.482], [0.686, 6.472, 11.6], [2.956, 4.518, 11.211], [6.898, 6.485, 11.197], [9.973, 4.476, 5.766], [4.997, 6.834, 10.859], [5.136, 8.017, 12.01], [5.882, 6.712, 7.311], [4.513, 5.648, 16.422], [8.656, 8.5, 11.526], [7.434, 10.192, 10.032], [1.796, 0.036, 7.614], [5.55, 1.588, 6.194], [4.544, 6.226, 8.069], [1.193, 7.406, 10.347], [3.195, 3.532, 8.161], [8.92, 6.887, 9.424], [9.345, 2.13, 12.215], [8.283, 3.225, 12.518], [4.578, 7.168, 15.817], [1.057, 1.199, 8.509], [6.973, 10.341, 8.52], [4.412, 6.795, 5.184], [4.245, 4.676, 7.686], [9.366, 8.758, 5.332], [4.045, 2.17, 8.269], [4.093, 5.613, 11.613], [7.913, 9.271, 5.912], [8.308, 4.665, 6.089], [7.144, 5.593, 5.285], [2.264, 9.379, 8.66], [10.049, 2.276, 10.698], [2.872, 6.86, 5.904], [5.365, 10.351, 8.162], [5.298, 5.95, 9.49], [7.734, 9.245, 7.561], [1.934, 1.351, 10.857], [6.051, 6.814, 5.699], [10.186, 10.266, 10.219], [7.751, 3.126, 6.063], [8.764, 10.006, 10.986], [10.47, 2.032, 13.436], [2.403, 1.058, 13.416], [0.257, 9.992, 13.997], [1.903, 3.441, 7.149], [9.587, 6.09, 11.65], [0.908, 4.65, 6.626], [1.486, 5.066, 11.589], [3.018, 1.624, 12.002], [0.64, 10.018, 6.643], [0.274, 8.526, 6.152], [4.538, 0.976, 7.311], [0.56, 1.155, 10.057], [1.712, 7.989, 5.514], [8.662, 0.6, 12.169], [5.515, 0.662, 19.777], [1.647, 5.994, 21.614], [9.453, 2.524, 19.326], [9.62, 2.499, 21.407], [8.304, 5.379, 17.474], [1.648, 9.495, 21.616], [1.447, 0.84, 17.855], [4.266, 6.043, 19.388], [3.032, 4.328, 19.58], [6.895, 4.13, 18.186], [0.334, 7.831, 19.694], [3.114, 9.494, 23.014], [5.778, 0.751, 21.912], [6.893, 2.502, 21.615], [4.366, 6.0, 21.43], [5.778, 7.749, 21.912], [0.275, 0.848, 19.65], [4.409, 0.748, 23.387], [3.043, 7.658, 18.886], [7.224, 4.251, 23.431], [4.247, 9.426, 19.267], [7.936, 10.084, 17.669], [5.493, 5.768, 17.773], [6.891, 9.5, 21.617], [0.77, 7.656, 15.832], [3.114, 2.493, 23.014], [8.37, 2.499, 22.995], [9.663, 7.749, 23.362], [7.222, 0.752, 23.43], [9.619, 5.998, 21.407], [3.112, 5.994, 23.012], [4.365, 9.499, 21.431], [5.196, 4.536, 15.552], [9.256, 9.496, 19.275], [1.966, 7.743, 23.43], [2.904, 8.844, 14.264], [1.966, 4.244, 23.43], [4.409, 7.745, 23.387], [0.534, 0.744, 21.895], [5.541, 4.24, 19.783], [9.36, 5.968, 19.19], [0.534, 4.244, 21.892], [0.15, 9.602, 17.789], [1.965, 0.744, 23.435], [4.143, 2.415, 19.291], [8.37, 5.998, 22.994], [1.627, 4.215, 18.189], [5.581, 2.388, 17.894], [9.664, 4.246, 23.363], [0.278, 2.665, 17.763], [9.661, 0.749, 23.362], [4.409, 4.248, 23.388], [5.385, 7.744, 19.828], [4.366, 2.501, 21.431], [2.993, 0.579, 19.276], [3.294, 3.222, 12.143], [1.281, 7.901, 17.858], [8.222, 4.222, 19.69], [1.648, 2.493, 21.616], [4.198, 9.075, 15.967], [0.533, 7.745, 21.892], [8.369, 9.498, 22.995], [4.162, 9.525, 12.754], [6.892, 5.999, 21.615], [5.265, 9.712, 17.549], [8.178, 0.819, 19.799], [7.224, 7.748, 23.429], [5.778, 4.25, 21.913], [9.619, 9.499, 21.407], [0.287, 4.22, 19.773], [8.381, 7.711, 19.131], [2.6, 9.551, 17.116], [0.916, 7.124, 13.048], [10.102, 4.862, 15.11], [3.029, 5.399, 17.071], [7.345, 7.699, 16.604], [8.021, 2.393, 17.795], [2.782, 2.525, 17.756], [6.218, 4.69, 13.216], [8.027, 0.611, 15.012], [7.25, 3.8, 9.805], [5.176, 10.003, 14.509], [1.238, 1.216, 15.742], [4.144, 2.165, 15.413], [0.496, 5.959, 17.867], [1.149, 8.402, 14.299], [6.954, 0.878, 18.422]]}, "run_times": ["melt and quench of 2 cells with the learned potential PET-MAD, 64 runs (159 atoms): 2,963 to 5,869 s each on 4 vCPUs (AMD EPYC, Intel Xeon).", "r²SCAN relaxation, 126 runs (159 atoms): 98 to 1,283 s each on 16 vCPUs (AMD EPYC, Intel Xeon).", "HSE06 single point, 4 runs (159 atoms): 597 to 708 s each on 16 vCPUs (AMD EPYC)."]}